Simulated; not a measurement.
{"formula": "ScTiCu4Al2", "space_group": "I4_1/amd", "property": "electric field gradients and quadrupole couplings", "method": {"name": "r²SCAN", "program": "dft", "known_error": "In our tests on 74 crystals, 83 quadrupole couplings of various elements lay typically 10% from the measured ones, and within 25% four times in five, though small ones can be far off."}, "notes": ["The gradients are for atoms at rest. Vzz is the tensor's principal value of largest size. A coupling is the size of eQVzz/h, for the isotope's tabulated quadrupole moment Q (Stone, IAEA, INDC(NDS)-0833, 2021)."], "caution": "Some of these results are doubtful; see the notes after them.", "structure": {"origin_choice": 2, "cell": {"a": 6.059, "c": 12.165}, "sites": [["Sc", "4a", 0, 0.75, 0.125], ["Ti", "4b", 0, 0.25, 0.375], ["Cu", "16f", 0.2655, 0, 0], ["Al", "8e", 0, 0.25, 0.1217]], "relaxed_in": "r²SCAN", "starting_structure": "a calculated one from the Open Quantum Materials Database"}, "values": {"sites": {"Sc": {"Vzz_1e21_V_per_m2": 0.18, "asymmetry": 0.0, "isotope": "45Sc", "quadrupole_coupling_size_MHz": 0.956, "highest_NQR_line_MHz": 0.205}, "Ti": {"Vzz_1e21_V_per_m2": -0.18, "asymmetry": 0.0, "isotope": "49Ti", "quadrupole_coupling_size_MHz": 1.05, "highest_NQR_line_MHz": 0.225}, "Cu": {"Vzz_1e21_V_per_m2": 0.14, "asymmetry": 0.23, "Vzz_axis": "at 49° to its shortest bond (to Ti)", "isotope": "63Cu", "quadrupole_coupling_size_MHz": 0.751, "highest_NQR_line_MHz": 0.379}, "Al": {"Vzz_1e21_V_per_m2": 0.08, "asymmetry": 0.84, "isotope": "27Al", "quadrupole_coupling_size_MHz": 0.271, "highest_NQR_line_MHz": 0.074}}}, "ground_state": {"method": "r²SCAN", "program": "dft", "energy_above_hull_meV_per_atom": 0, "magnetic_order": "none"}, "notes_on_the_results": {"notes": ["At Cu, a coarser mesh of k-points changes the gradient by 20%.", "By Löwdin's projections, Cu's d orbitals hold 9.69 electrons, and dxy + dx²−y² − (dxz + dyz)/2 − dz² is 0.00, with z along the axis of Vzz. These counts move charge from anions to cations, so they compare only between sites with like neighbours, and to about 0.03 electron. A positive imbalance makes Vzz more positive, but uneven p orbitals, which aren't counted, often outweigh it.", "At Sc, Ti and Al, a coarser mesh of k-points may change the gradient by up to a quarter, or by 0.04 × 10²¹ V/m² where it is small.", "Where the asymmetry is near 1, Vzz's sign and axis say little."]}, "run_times": {"this_property": ["r²SCAN single point with electric field gradients (16 atoms, 864 k-points): 33 s on 16 vCPUs (AMD EPYC).", "r²SCAN single point with electric field gradients (16 atoms, 392 k-points): 24 s on 4 vCPUs (AMD EPYC).", "r²SCAN single point (16 atoms, 392 k-points): 31 s on 4 vCPUs (AMD EPYC).", "Together these used 12 vCPU-minutes."]}}